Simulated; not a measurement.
{"formula": "ZnSiO3", "space_group": "R-3", "property": "surface energy and band edges", "of": {"face": "(0 0 0 1)", "termination": "Zn, with 3 O at 0.83 Å beneath it as cut"}, "method": {"name": "r²SCAN on a slab, with HSE06 for the band edges that are marked so", "program": "dft", "known_error": "In our tests on ten faces, ionisation energies were on average 0.4 eV off in HSE06 and 0.8 in r²SCAN, and up to 1.1 and 1.7 too low (MgO), and seven faces' affinities 0.3 and 0.4 eV off on average, and up to 0.9 and 1.2; the surface energy is untested."}, "notes": ["The band edges are the crystal's own, and leave out the face's states in the gap.", "The cut breaks 30.7 Zn–O (2.30 Å) bonds per nm², for the two new faces together.", "The slab is bare and stoichiometric. A learned potential (PET-OMat) chose its cut and starting positions, from which r²SCAN relaxed it, with its middle held. A reconstruction may have been missed.", "The remaining notes are on the crystal's structure and ground state.", "The gap in r²SCAN is typically 20 to 30% too narrow, by our tests."], "values": {"surface_energy_J_per_m2": 0.69, "ionisation_energy_eV": 6.16, "electron_affinity_eV": 1.44, "ionisation_energy_hse06_eV": 6.89, "electron_affinity_hse06_eV": 0.92, "gap_at_face_eV": 4.43, "empty_surface_states_below_conduction_bottom_eV": 0.29, "tensile_surface_stress_averaged_over_directions_N_per_m": -1.5, "outer_atoms_move_out_from_slab_middle_A": {"Zn": -0.4}}, "structure": {"cell": {"a": 4.748, "c": 13.774}, "sites": [["Zn", "6c", 0, 0, 0.132], ["Si", "6c", 0, 0, 0.3397], ["O", "18f", 0.0091, 0.3816, 0.9281]], "relaxed_in": "r²SCAN", "starting_structure": "a calculated one from the Open Quantum Materials Database", "slab": {"atoms": 50, "thickness_A": 23.0, "surface_cell": {"a": 4.75, "b": 4.75, "gamma": 120.0}}}, "ground_state": {"method": "r²SCAN", "program": "dft", "energy_above_hull_meV_per_atom": 115, "magnetic_order": "none"}, "notes_on_the_results": {"notes": ["The remaining notes are on the crystal's structure and ground state.", "Another structure of this formula, a measured one (COD 2106565) in space group C2/c, lies 88 meV per atom below the crystal."]}, "run_times": {"this_property": ["The learned potential PET-OMat, first guess at the structure, which DFT may not use (10 atoms): 7 s on 4 vCPUs (Intel Xeon).", "The learned potential PET-OMat, screening and relaxations of candidate slabs, 3 runs (at most 128 atoms): from 62 s (1 face) to 6.0 min (14 faces) on 16 vCPUs, summing to 9.0 min.", "r²SCAN relaxation in a fixed cell, 6 runs (cell with vacuum): from 8 s (30 atoms, 16 k-points, 5 steps) to 36 s (80 atoms, 6 k-points, 7 steps) on 16 vCPUs (AMD EPYC), summing to 97 s.", "r²SCAN single point, 6 runs: from 10 s to 15 s (both of those: 30 atoms, 9 k-points, cell with vacuum) on 4 vCPUs (AMD EPYC), summing to 73 s.", "r²SCAN single point, 6 runs (cell with vacuum): from 9 s (50 atoms, 6 k-points) to 28 s (50 atoms, 20 k-points) on 16 vCPUs (AMD EPYC), summing to 93 s.", "r²SCAN single point with band energies, 3 runs (cell with vacuum): from 24 s (50 atoms, 25 k-points, bands at 14 k-points) to 56 s (80 atoms, 12 k-points, bands at 29 k-points) on 16 vCPUs (AMD EPYC), summing to 1.9 min.", "r²SCAN single point with band energies, 2 runs (10 atoms, bands at 1 k-point): 7 s (4×4×4 k-mesh) and 7 s (98 k-points) on 4 vCPUs (AMD EPYC).", "HSE06 single point with band energies (10 atoms, 4×4×4 k-mesh, bands at 2 k-points): 9 s on 16 vCPUs (AMD EPYC).", "HSE06 single point, 3 runs (cell with vacuum): from 46 s (30 atoms, 9 k-points) to 5.6 min (50 atoms, 6 k-points) on 16 vCPUs (AMD EPYC), summing to 7.9 min.", "Together these used 6.0 vCPU-hours.", "These runs were for 3 cuts of its faces together."]}}